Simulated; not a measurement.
{"formula": "Ge2SiAs3", "space_group": "C2/m", "property": "refractive index and optical absorption", "method": {"name": "r²SCAN+rVV10 by independent particles, moved to HSE06's gap, without excitons, local fields, phonons or spin–orbit coupling", "program": "dft", "known_error": "In our tests on 54 crystals with direct gaps over 1.2 eV, it missed the refractive index measured below the gap by 3% on average, while Abbe numbers were about a quarter too high, and absorption near the edge was often only half the measured."}, "notes": ["Local fields would lower the index and the absorption most for light polarised perpendicular to its layers. In our tests on four layered semiconductors, that index less the one within the layers was 0.2 to 0.6 too high, so a large birefringence may be half the real one, and a small one many times too small or of the wrong sign.", "The onsets share the error of HSE06's gap. In our tests on 150 semiconductors to which it gave 1 to 4 eV, HSE06 missed the measured gap by 0.3 eV on average, and was up to about 1 eV too narrow in ionic ones.", "Coordinates of k are in the reciprocal axes of the conventional cell."], "caution": "Some of these results are doubtful; see the notes after them.", "structure": {"cell": {"a": 16.115, "b": 3.741, "c": 9.607, "beta": 104.11}, "sites": [["Ge", "4i", 0.0685, 0, 0.0895], ["Ge", "4i", 0.2598, 0, 0.7049], ["Si", "4i", 0.371, 0, 0.5799], ["As", "4i", 0.0385, 0, 0.3313], ["As", "4i", 0.3406, 0, 0.3256], ["As", "4i", 0.3428, 0, 0.9547]], "relaxed_in": "r²SCAN+rVV10", "starting_structure": "a calculated one, made by putting other elements into a structure from the Materials Project or the Crystallography Open Database and relaxing it with the learned potential PET-OMat"}, "values": {"refractive_index_at_long_wavelengths": 3.42, "electronic_permittivity": 11.7, "refractive_index_at_589_nm": 4.05, "refractive_index_at_589_nm_by_polarisation": {"at 16° from a": 3.97, "along b": 4.08, "at 30° from c": 4.1}, "birefringence_at_long_wavelengths": 0.111, "birefringence_at_589_nm": 0.137, "abbe_number": null, "onset_of_direct_absorption_at_1_per_μm_eV": 1.56, "onset_above_band_gap_eV": 0.46, "onset_of_direct_absorption_at_10_per_μm_eV": 2.31, "direct_absorption_at_589_nm_per_μm": 5.1, "efficiency_of_an_ideal_solar_cell_0.5_μm_thick_by_direct_absorption_percent": 19.9}, "ground_state": {"method": "r²SCAN+rVV10", "program": "dft", "energy_above_hull_meV_per_atom": 4, "magnetic_order": "none"}, "notes_on_the_results": {"notes": ["Every transition is moved up by 0.29 eV, which makes the least direct gap 1.40 eV, as in HSE06. The band gap in HSE06 is 1.10 eV, and without phonons nothing is absorbed between the two.", "The transition across r²SCAN+rVV10's least direct gap, at the zone-boundary point k = (1, 0, −0.5), is weak: its Kane energy 2|p|²/m is 0.85 eV, as a mean over polarisations. That is summed over the 2 transitions within about 0.03 eV of the lowest. The first transition at that point whose mean Kane energy is 1 eV or more lies 0.19 eV higher.", "Some polarisation reaches 1 per μm at 1.54 eV, and at 1.73 eV all of them do, a spread of 0.19 eV. The first polarisation lies at 5° from a and the last at 31° from c, 78° apart.", "Up to 8 eV, the mean ε₂, smoothed, has a peak of 22 at 4.4 eV.", "Light of 589 nm lies above the direct gap, so the index there is the real part of a complex one, which we haven't tested and which can change fast with the wavelength. The mean index rises by 0.2923 from 656 to 486 nm, for an Abbe number of 10.4, which doesn't count, since the crystal absorbs at or near those wavelengths.", "Sunlight (AM1.5G) offers 44.2 mA/cm² above the band gap of 1.10 eV, of which a film 500 nm thick on a mirror, with no reflection at its front, absorbs 27.1 by direct transitions. With only the radiative loss of a perfect absorber with that gap, a film's efficiency would be 19.9%.", "The remaining notes are on the crystal's structure and ground state.", "At its size, the gap in r²SCAN+rVV10 is typically 20 to 40% too narrow, by our tests, and can be under half the real one."]}, "run_times": {"this_property": ["HSE06 single point with band energies (12 atoms, 60 k-points, bands at 8 k-points): 45 s on 16 vCPUs (AMD EPYC).", "r²SCAN+rVV10 single point with independent-particle optics, 2 runs (12 atoms, 120 k-points): 12 s (1 k-point for the optics, 18 empty bands) and 6.1 min (53 empty bands) on 16 vCPUs (AMD EPYC).", "Together these used 1.9 vCPU-hours."]}}